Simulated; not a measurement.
{"formula": "Ta2TeSe2", "space_group": "C2/m", "property": "electric field gradients and quadrupole couplings", "method": {"name": "r²SCAN+rVV10", "program": "dft", "known_error": "In our tests on 74 crystals, 83 quadrupole couplings of various elements lay typically 10% from the measured ones, and within 25% four times in five, though small ones can be far off."}, "notes": ["The gradients are for atoms at rest. Vzz is the tensor's principal value of largest size. A coupling is the size of eQVzz/h, for the isotope's tabulated quadrupole moment Q (Stone, IAEA, INDC(NDS)-0833, 2021). A site's number counts its element's sites in the structure's order.", "Spin–orbit coupling is left out, which can move the gradients at and beside Ta and Te. In our tests it moved some heavy elements' by next to nothing, and Bi's in Bi₂Se₃ by over half."], "caution": "Some of these results are doubtful; see the notes after them.", "structure": {"cell": {"a": 13.998, "b": 3.323, "c": 11.705, "beta": 120.78}, "sites": [["Ta", "4i", 0.0794, 0, 0.1386], ["Ta", "4i", 0.2678, 0, 0.6147], ["Te", "4i", 0.0626, 0, 0.3667], ["Se", "4i", 0.2958, 0, 0.2706], ["Se", "4i", 0.4015, 0, 0.0307]], "relaxed_in": "r²SCAN+rVV10", "starting_structure": "a calculated one from the Open Quantum Materials Database"}, "values": {"sites": {"Ta1": {"Vzz_1e21_V_per_m2": 18.5, "asymmetry": 0.97, "isotope": "181Ta", "quadrupole_coupling_size_MHz": 1417, "highest_NQR_line_MHz": 273}, "Ta2": {"Vzz_1e21_V_per_m2": -23.7, "asymmetry": 0.49, "Vzz_axis": "at 51° to its shortest bond (to Se)", "isotope": "181Ta", "quadrupole_coupling_size_MHz": 1814, "highest_NQR_line_MHz": 379}, "Te": {"Vzz_1e21_V_per_m2": -13.2, "asymmetry": 0.93}, "Se1": {"Vzz_1e21_V_per_m2": -2.66, "asymmetry": 0.05}, "Se2": {"Vzz_1e21_V_per_m2": -9.53, "asymmetry": 0.66}}}, "ground_state": {"method": "r²SCAN+rVV10", "program": "dft", "energy_above_hull_meV_per_atom": 41, "magnetic_order": "none"}, "notes_on_the_results": {"notes": ["By Löwdin's projections, Ta1's d orbitals hold 4.01 electrons, and dxy + dx²−y² − (dxz + dyz)/2 − dz² is +0.18, with z along the axis of Vzz; Ta2's d orbitals hold 4.12 electrons, and dxy + dx²−y² − (dxz + dyz)/2 − dz² is −0.08, with z along the axis of Vzz. These counts move charge from anions to cations, so they compare only between sites with like neighbours, and to about 0.03 electron. A positive imbalance makes Vzz more positive, but uneven p orbitals, which aren't counted, often outweigh it.", "At Te, Se1 and Se2, a coarser mesh of k-points may change the gradient by up to a quarter, or by 0.04 × 10²¹ V/m² where it is small.", "Where the asymmetry is near 1, Vzz's sign and axis say little."]}, "run_times": {"this_property": ["r²SCAN+rVV10 single point with electric field gradients, 2 runs (10 atoms): 21 s (800 k-points) and 41 s (1,800 k-points) on 16 vCPUs (AMD EPYC).", "r²SCAN+rVV10 single point (10 atoms, 400 k-points): 15 s on 16 vCPUs (AMD EPYC).", "Together these used 21 vCPU-minutes."]}}